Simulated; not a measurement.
{"formula": "Rb5Zr2F13", "space_group": "C2/m", "property": "refractive index and optical absorption", "method": {"name": "r²SCAN by independent particles, moved to HSE06's gap, without excitons, local fields, phonons or spin–orbit coupling", "program": "dft", "known_error": "In our tests on 54 crystals with direct gaps over 1.2 eV, it missed the refractive index measured below the gap by 3% on average, while Abbe numbers were about a quarter too high, and absorption near the edge was often only half the measured."}, "notes": ["The onsets rest on HSE06's gap, which is too narrow in such halides, and leave out excitons, which lower a real edge and so take back part of that error. In our tests on five, that gap lay from 1.5 eV under the measured edge of absorption to 0.3 above it.", "The remaining notes are on the crystal's structure and ground state.", "The gap of a halide in r²SCAN is typically 25 to 35% too narrow, by our tests."], "values": {"refractive_index_at_long_wavelengths": 1.45, "electronic_permittivity": 2.09, "refractive_index_at_589_nm": 1.45, "refractive_index_at_589_nm_by_polarisation": {"nearly perpendicular to the ab plane": 1.45, "at 10° from a": 1.45, "along b": 1.46}, "birefringence_at_long_wavelengths": 0.011, "birefringence_at_589_nm": 0.012, "abbe_number": 88, "onset_of_direct_absorption_at_1_per_μm_eV": 8.68, "onset_above_band_gap_eV": 0.23, "onset_of_direct_absorption_at_10_per_μm_eV": 9.19, "direct_absorption_at_589_nm_per_μm": 0, "efficiency_of_an_ideal_solar_cell_0.5_μm_thick_by_direct_absorption_percent": 0.0}, "structure": {"cell": {"a": 12.983, "b": 6.389, "c": 9.23, "beta": 97.83}, "sites": [["Rb", "2a", 0, 0, 0], ["Rb", "4i", 0.1529, 0, 0.4284], ["Rb", "4i", 0.2784, 0, 0.8403], ["Zr", "4i", 0.4271, 0, 0.2679], ["F", "2d", 0, 0.5, 0.5], ["F", "8j", 0.0465, 0.2922, 0.2559], ["F", "8j", 0.1309, 0.3053, 0.903], ["F", "8j", 0.1675, 0.2943, 0.6399]], "relaxed_in": "r²SCAN", "starting_structure": "a guess, made by putting other elements into another crystal's structure, and relaxing or resizing it with learned potentials"}, "ground_state": {"method": "r²SCAN", "program": "dft", "energy_above_hull_meV_per_atom": 0, "magnetic_order": "none"}, "notes_on_the_results": {"notes": ["Every transition is moved up by 1.43 eV, which makes the least direct gap 8.49 eV, as in HSE06. The band gap in HSE06 is 8.44 eV, and without phonons nothing is absorbed between the two.", "The transition across r²SCAN's least direct gap, at Γ, is weak: its Kane energy 2|p|²/m is 0.02 eV, as a mean over polarisations. That is summed over the 2 transitions within about 0.03 eV of the lowest. The first transition at that point whose mean Kane energy is 1 eV or more lies 0.62 eV higher.", "Some polarisation reaches 1 per μm at 8.66 eV, and at 8.97 eV all of them do, a spread of 0.31 eV. The first polarisation lies at 25° from c and the last along b, 90° apart. In between, the strongest absorption falls back to 1.1 per μm, at 8.85 eV.", "Up to 15 eV, the mean ε₂, smoothed by 0.1 eV, has peaks of 2.2 at 9.8 eV, 2.1 at 11.8 eV and 2.1 at 12.8 eV."]}, "run_times": {"this_property": ["HSE06 single point with band energies (20 atoms, 18 k-points, bands at 4 k-points): 13 s on 16 vCPUs (AMD EPYC).", "r²SCAN single point with independent-particle optics (20 atoms, 50 k-points, 176 bands, k·p interpolation between the k-points): 2.9 min on 4 vCPUs (Intel Xeon).", "r²SCAN single point with independent-particle optics (20 atoms, 50 k-points, 1 k-point for the optics, 64 empty bands): 38 s on 4 vCPUs (Intel Xeon).", "Together these used 18 vCPU-minutes."]}}